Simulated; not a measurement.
{"formula": "Ba2MnNbS6", "space_group": "Fm-3m", "property": "electric field gradients and quadrupole couplings", "method": {"name": "r²SCAN", "program": "dft", "known_error": "In our tests on 74 crystals, none a known magnet or with a U, 83 quadrupole couplings lay typically 10% from the measured ones, but small ones can be far off, and in four salts with nearly degenerate d orbitals Fe's Mössbauer splittings were mostly 1.6 to 3 times too large."}, "notes": ["The gradients are for atoms at rest. Vzz is the tensor's principal value of largest size. A coupling is the size of eQVzz/h, for the isotope's tabulated quadrupole moment Q (Stone, IAEA, INDC(NDS)-0833, 2021).", "The gradients are those of the magnetic state, whose order, uneven filling of the orbitals or slight distortion can give a site a gradient or an asymmetry that the structure's symmetry forbids. Where it makes a site's atoms differ, the largest is given. An NQR line leaves out the hyperfine field of that order, which would split it.", "The remaining notes are on the crystal's structure and ground state.", "Without a U, r²SCAN can turn an insulating sulfide or selenide with moments into a metal, as r²SCAN did GaV₄S₈ in our tests, though most such metals had no gap in HSE06 either.", "r²SCAN can give a metal moments that are too large, or that the real one lacks, and can choose the wrong order."], "caution": "Some of these results are doubtful; see the notes after them.", "values": {"sites": {"Ba": {"Vzz_1e21_V_per_m2": 0.02}, "Mn": {"Vzz_1e21_V_per_m2": null}, "Nb": {"Vzz_1e21_V_per_m2": null}, "S": {"Vzz_1e21_V_per_m2": 6.72, "asymmetry": 0.0, "Vzz_axis": "along ⟨100⟩ (along its bonds to Mn and Nb)", "isotope": "33S", "quadrupole_coupling_size_MHz": 11.3, "highest_NQR_line_MHz": 5.64}}}, "structure": {"cell": {"a": 9.712}, "sites": [["Ba", "8c", 0.25, 0.25, 0.25], ["Mn", "4a", 0, 0, 0], ["Nb", "4b", 0.5, 0.5, 0.5], ["S", "24e", 0.2495, 0, 0]], "relaxed_in": "r²SCAN", "starting_structure": "a calculated one from the Open Quantum Materials Database"}, "ground_state": {"method": "r²SCAN", "program": "dft", "energy_above_hull_meV_per_atom": 74, "magnetic_order": "antiferromagnetic"}, "notes_on_the_results": {"notes": ["In 10²¹ V/m², Vzz comes out as +0.17 (asymmetry 0.00) at Mn and +0.04 (asymmetry 0.00) at Nb. That isn't given as a value, since it changes much with the k-points.", "At S, a coarser mesh of k-points changes the gradient by 5%.", "Among the atoms of S, Vzz lies along 3 different directions.", "By Löwdin's projections, S's p orbital along the axis of Vzz holds 1.48 electrons, and the two across it 1.62 each on average. These counts move charge from anions to cations, so they compare only between sites with like neighbours, and to about 0.03 electron. In our tests an imbalance of under 0.2 electron followed the gradient poorly.", "At Ba, a coarser mesh of k-points may change the gradient by up to a quarter, or by 0.04 × 10²¹ V/m² where it is small.", "At Ba the asymmetry comes out as 0.00, and 137Ba's coupling and highest NQR line as 0.127 and 0.063 MHz. Only Vzz is given as a value, and it shows only that the gradient is near zero, since in a metal so small a one may be mostly the k-mesh's noise."]}, "run_times": {"this_property": ["r²SCAN single point with electric field gradients, 2 runs (20 atoms, spin-polarised): 20 s (245 k-points) and 27 s (400 k-points) on 16 vCPUs (AMD EPYC).", "r²SCAN single point (20 atoms, 216 k-points, spin-polarised): 25 s on 16 vCPUs (AMD EPYC).", "Together these used 19 vCPU-minutes."]}}